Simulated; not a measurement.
{"step": "acac* + O* → CH3C(O)CHC(CH2)O* + OH*", "abbreviations": {"acac": "acetylacetonate, C5H7O2"}, "face": "Pt(111)", "about": "Part of a network of reactions for the thermal atomic layer deposition of Pt on itself. The slab was cut from the crystal at rev-vdW-DF2's lattice (a = 3.954 Å), and is 6.8 Å thick, with its lowest 50% of atoms held. In rev-vdW-DF2's tests of this slab with Cl, CO and an adatom, a finer k-mesh than the energies' moved an energy of adsorption by up to 0.02 eV (1.5%), a wider cell (where the site was the same) by 0.03 eV (1.7%), and more held layers by 0.04 eV (2.7%), where the percentages are of those energies' mean size.", "method": "Plane-wave PAW DFT in our DFT code. rev-vdW-DF2 made the structures and vibrations, from starts that learned potentials proposed, and r²SCAN+rVV10, optB88-vdW and RPBE are single points on those structures. optB88-vdW is close kin to rev-vdW-DF2, so their agreement shows little, and RPBE has no dispersion, so it binds large fragments too weakly. A star marks what is adsorbed. Each fragment is alone in its cell on a clean face, where a film that grows is crowded and rough. Energies are electronic, with no zero-point energy unless they say so. The slab is Pt76, with its lowest 38 atoms held, in a cell of 1.29 nm² by 25 Å, with a dipole correction. Its k-mesh is 2×2 shifted for structures and 3×3 shifted for energies, which are extrapolated from a Gaussian smearing of 0.2 eV. Each energy had a search for lower electronic states. rev-vdW-DF2's also tested for a magnet, and the other methods have spin only where it found one. Wavenumbers are with the slab held still, so by the reduced mass the stretch of a bond to one of its atoms is too low, by up to about half where that atom is much the lighter. Reactants and products are each at their lowest found, and apart, from runs that aren't among those timed here. Atoms count as bonded within 1.22 times the sum of their covalent radii plus 0.1 Å, and hollows of different stacking aren't told apart.", "search": "The learned potential PET-MAD began 18 scans and 40 guesses with the bonds half made, and refined the lowest, which it also tried at 24 other places. Another learned potential climbed from 32 copies of the lowest tops. DFT tried 3 of the lowest paths, and a lower one may exist. Moves between sites and conformers are taken to be faster than the step. One calculator jumped between all these structures, which is the likely cause of any warning on its trajectory's energy.", "known_errors": ["Against 15 barriers of small molecules on Ru, Rh, Ir and NiAl, derived from measurements (three are those of functionals that match molecular beams, one of them RPBE), the mean absolute error was 0.41 eV (46% of the mean size) in rev-vdW-DF2, 0.50 (55%) in r²SCAN+rVV10, 0.35 (39%) in optB88-vdW and 0.16 (18%) in RPBE. On average rev-vdW-DF2 put the 7 from the gas 0.56 eV (77%) too low, the 5 splittings on the surface 0.29 eV (31%) too low and the 3 recombinations 0.28 eV (22%) too high. In rev-vdW-DF2, 29 differences between them of over 0.2 eV (0.87 on average) were 58% off, and 86% had the right sign. So rev-vdW-DF2 missed our pass mark (0.2 eV and 25%, with differences under 50% off and 85% right in sign). RPBE met it. Trends between faces are barely tested. No measured case had a halogen, a precursor or a large ligand, or was on Mo or a silicide.", "A random 162 steps were searched again on PET-MAD alone, about three times as hard and from another seed. In rev-vdW-DF2 its top was over 0.1 eV lower (about 14% of a typical barrier) in 24, and that much higher in 11. Only 10 of the lower ones were converged saddles that lead to the products, and those were at most 0.5 eV lower.", "As a test of the program alone, VASP made r²SCAN+rVV10 single points on the same structures for 1099 steps of smaller fragments without spin. Its barriers differed from our DFT code's by a mean 0.004 eV (0.6% of their mean size), and by at most 0.03."], "outcome": "The top is a saddle that was converged on DFT's forces, with a negative curvature along its mode. DFT relaxations from its two sides gave the structures before and after it. Those could stop at 0.05 eV/Å, so either may be a shelf and no true minimum.", "top_above_the_reactants_eV": {"rev-vdW-DF2": 0.92, "r²SCAN+rVV10": 0.97, "optB88-vdW": 0.91, "RPBE": 0.9, "range": "0.07 eV, 8% of their mean size (0.06 eV without RPBE)"}, "reaction_energy_eV": {"rev-vdW-DF2": -0.23, "r²SCAN+rVV10": -0.3, "optB88-vdW": -0.21, "RPBE": -0.21, "range": "0.09 eV, 38% of their mean size (0.09 eV without RPBE)", "signs": "agree"}, "rates": {"about": "By transition-state theory, at kT/h over the highest in free energy of the top and the two sides, with no tunnelling, diffusion or count of equivalent paths. Where two fragments meet, a constant is per site, and is to be multiplied by both coverages. The adsorbate's atoms vibrate harmonically on a rigid slab, with imaginary modes and those under 50 cm⁻¹ raised to that, which understates the entropy of what is loosely bound.", "°C": [200, 300, 400], "forward": {"rev-vdW-DF2_zero_point_change_to_the_top_eV": -0.11, "rev-vdW-DF2_prefactor_over_the_top_at_300_°C_per_s": "6.6e+12", "log10_rate_constant_per_s": {"rev-vdW-DF2": [4.2, 5.7, 6.8], "r²SCAN+rVV10": [3.6, 5.3, 6.4], "optB88-vdW": [4.3, 5.8, 6.9], "RPBE": [4.4, 5.9, 7.0], "range": [0.8, 0.6, 0.6], "range_without_RPBE": [0.7, 0.5, 0.5]}}, "backward": {"rev-vdW-DF2_zero_point_change_to_the_top_eV": -0.11, "rev-vdW-DF2_prefactor_over_the_top_at_300_°C_per_s": "3.4e+12", "log10_rate_constant_per_s": {"rev-vdW-DF2": [1.5, 3.4, 4.8], "r²SCAN+rVV10": [0.2, 2.4, 3.9], "optB88-vdW": [1.8, 3.7, 5.0], "RPBE": [1.9, 3.8, 5.1], "range": [1.7, 1.4, 1.2], "range_without_RPBE": [1.6, 1.3, 1.1]}}}, "in_rev-vdW-DF2": {"apart": {"acac*": "O to 1 Pt (×2); C to 1 Pt (×2)", "O*": "O to 3 Pt", "CH3C(O)CHC(CH2)O*": "C to 1 Pt (×2); O to 1 Pt (×2)", "OH*": "O to 2 Pt"}, "along_the_path": {"before": {"eV_against_the_top_on_the_structures_mesh": -0.84, "parting_C10–H12_Å": 1.1, "forming_H12–O15_Å": 2.44, "bonded": "O to 1 Pt (×2); C to 1 Pt; O to 3 Pt"}, "top": {"eV_against_the_top_on_the_structures_mesh": 0.0, "parting_C10–H12_Å": 1.59, "forming_H12–O15_Å": 1.1, "bonded": "O to 1 Pt (×2); C to 1 Pt; O to 3 Pt"}, "after": {"eV_against_the_top_on_the_structures_mesh": -0.01, "parting_C10–H12_Å": 1.82, "forming_H12–O15_Å": 1.03, "bonded": "O to 1 Pt (×2); C to 1 Pt; O to 3 Pt"}}, "at_the_top": {"bonds_to_the_slab_Å": {"O6–Pt(s)": [2.15], "C7–Pt(s)": [2.09], "O14–Pt(s)": [2.12], "O15–Pt(s)": [2.14, 2.15, 2.22]}, "own_bonds_Å": {"C1–C5": 1.5, "C5–O6": 1.25, "C5–C7": 1.49, "C7–C9": 1.52, "C9–C10": 1.4, "C9–O14": 1.3}, "bader_charge_e": -0.85, "bader_charges_e": {"C1": 0.01, "C5": 0.87, "O6": -1.04, "C7": -0.07, "C9": 0.71, "C10": -0.15, "O14": -1.02, "O15": -0.91}, "work_function_eV": {"clean": 5.95, "with_it": 4.89}, "d_band_centre_of_the_bonded_atoms_when_clean_eV": -2.18, "largest_move_of_a_slab_atom_Å": 0.16, "wavenumbers_cm-1": "266i 43 92 123 131 146 199 218 243 265 275 285 379 386 479 536 590 606 647 669 694 809 882 921 955 989 997 1062 1073 1152 1220 1248 1329 1336 1401 1412 1416 1547 1622 2938 2991 2998 3030 3062 3126", "structure_Å": "C1 0.00 0.00 3.98; H2 -0.12 -0.79 4.74; H3 -1.00 0.45 3.82; H4 0.70 0.77 4.33; C5 0.46 -0.59 2.69; O6 1.49 -0.12 2.16; C7 -0.30 -1.77 2.16; H8 -1.30 -1.77 2.61; C9 0.42 -3.05 2.56; C10 -0.27 -3.97 3.35; H11 -1.10 -3.61 3.98; H12 -1.23 -4.52 2.21; H13 0.26 -4.86 3.68; O14 1.63 -3.27 2.16; O15 -1.73 -4.82 1.28; Pt(s) 1.78 -0.23 0.04; Pt(s) -0.52 -1.82 0.08; Pt(s) 2.12 -3.02 0.11; Pt(s) -2.49 -6.49 0.01; Pt(s) -2.82 -3.46 0.03; Pt(s) -0.11 -4.71 -0.12"}}, "run_times": ["a search for a fragment's poses with the learned potential PET-MAD (90 atoms): 834 s on 16 vCPUs (AMD EPYC).", "a search for a step's saddles with the learned potential PET-MAD (91 atoms): 1,463 s on 16 vCPUs (Intel Xeon).", "rev-vdW-DF2 search for a saddle and its ends in our DFT code, with the learned potential PET-MAD choosing the steps (91 atoms): 1,291 s on 16 vCPUs (AMD EPYC).", "rev-vdW-DF2 relaxation of a slab in our DFT code (76 atoms): 85 s on 16 vCPUs (Intel Xeon).", "rev-vdW-DF2 single point on a slab in our DFT code, with a search for lower electronic states, 3 runs (76 to 91 atoms): 26 to 1,049 s each on 16 vCPUs (AMD EPYC, Intel Xeon).", "r²SCAN+rVV10 single point on a slab in our DFT code, with a search for lower electronic states, 2 runs (76 to 91 atoms): 201 to 465 s each on 16 vCPUs (AMD EPYC, Intel Xeon).", "optB88-vdW single point on a slab in our DFT code, with a search for lower electronic states, 2 runs (76 to 91 atoms): 106 to 179 s each on 16 vCPUs (AMD EPYC, Intel Xeon).", "RPBE single point on a slab in our DFT code, with a search for lower electronic states, 2 runs (76 to 91 atoms): 88 to 132 s each on 16 vCPUs (Intel Xeon).", "searches for saddles and their ends with a learned potential, and not DFT (91 atoms): 26 s on one shared H100.", "rev-vdW-DF2 force constants of an adsorbate by finite differences in our DFT code, 3 runs (91 atoms): 798 to 1,319 s each on 16 vCPUs (AMD EPYC, Intel Xeon)."]}